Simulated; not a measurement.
{"material": "amorphous AlN", "defect": "interstitial B", "method": "These results are calculated by density functional theory, in the hybrid HSE06 unless a key names another functional. The film is modelled by 6 periodic cells, with no surface, which were chosen from 12 for a low energy and a wide gap. First the learned potential PET-MAD-S 1.6 quenched them from the melt at about 100 K/ps, with springs to keep hot anions from pairing. r²SCAN then aged each by keeping whichever of over 100 local disturbances lowered it, and r²SCAN+rVV10 relaxed it to zero stress. Plain r²SCAN then relaxed its atoms once more. Each site is a random hollow of a cell. The film only relaxes about the defect, and isn't melted or annealed with it, so an impurity that was there during growth may be bonded otherwise. The search can move the defect by a bond or more, and to another place at each charge. Our plane-wave PAW DFT code relaxed each charge at fixed volume and spin, first in r²SCAN (500 eV) from distorted starts and from the neighbouring charges' structures, and then in HSE06 (450 eV) from the best of those, at the k-point (¼, ¼, ¼), with Γ too for the band edges. Spin–orbit coupling and zero-point motion are left out. Charged cells have Kumagai and Oba's correction, and vertical levels that of Gake et al., both in our own code, with the film's dielectric constants from perturbation theory in r²SCAN, at Γ in one to three of its cells.", "known_error": "In our tests, mostly on vacancies, H and main-group guests in oxides and nitrides, a site's thermodynamic level in HSE06 moved by 0.05 eV in VASP at the same structures (root mean square), by 0.2 in a cell four times as large, and by 0.2 with 60% more starts, which moved a mean of six sites by 0.1. Most hardly moved, and a few by 1 eV or more. Those starts moved HSE06's vertical levels by 0.4 eV, and formation energies in both HSE06 and r²SCAN by 0.2, apart from two sites in Si₃N₄. Where we compared them, HSE06's gaps of such cells lay from about 1.5 eV under measured ones (SiO₂ and AlN) to about 1 over (Nb₂O₅), so whether a level near an edge is in a real film's gap isn't settled.", "check_against_measurements": "We found no measured level of an identified defect in an amorphous nitride. In HSE06, eleven vertical levels in amorphous oxides were 0.9 eV from measured absorption, photoemission and detrapping energies (root mean square), which misses our bar of 0.6, though an absorption also has the attraction that these leave out. The error in a change was 1.2 eV, against 2.1 for predicting none. HSE06's thermodynamic levels in two silicate glasses failed against redox potentials in melts: under 80% of pairs were in order, and changes were worse than predicting none. A melt compensates each charge and these cells don't, and the errors follow the defect's charge, by about 1 eV for each unit.", "definitions": "A level is the Fermi level at which two relaxed charges are equal in energy, whatever barrier lies between them. A vertical level keeps the atoms of its first charge, and has no attraction between electron and hole. Each method's edges are its own highest filled and lowest empty levels of the same cell with nothing added. They can be tail states, and they and the film's own traps can lie on the miscoordinated atoms that a fast quench leaves. U is the level at which a charge gains an electron less that at which it loses one. It is given only at sites where every carrier is on or beside the defect, and the spin on the B changes in both steps with no bond between anions made or broken, so its mean needn't be the difference of the mean levels. A carrier counts as spread if under about half of it lies in a sphere of 15 atoms' volume. So small a cell can't hold a shallow, hydrogen-like state. A state with no unpaired electron is spin-restricted. Each method has its own state of each charge, which is the lowest that it found, except that one with a spread carrier has to be 0.7 eV lower to count, and one with a carrier trapped elsewhere 0.5 eV. Charges that weren't tried can be lower, as the film itself can trap further carriers. A bond is any contact within 0.45 Å of the covalent radii's sum that no third atom bridges at over 80°. Formation energies have the Fermi level at the method's own valence edge, and exchange atoms with α-rhombohedral B. They leave out what the glass itself gained, where undoing the defect shows a gain. If the B held all the change, its formal valence would be the charge. An atom's spin or share is that in its Voronoi cell.", "charges_tried": ["+3", "+2", "+1"], "site": "1 of 6", "place_angstrom": [0.7, 2.4, 8.57], "the_host_cells_atoms_by_number_of_bonds_in_r2scan": {"Al": {"3": 3, "4": 49, "5": 2}, "N": {"3": 2, "4": 51, "5": 1}}, "structure_before_relaxing_made_from_the_r2scan_host": {"lattice_angstrom": [[10.972, -0.127, -0.09], [-0.129, 10.337, -0.141], [-0.092, -0.14, 10.443]], "positions_angstrom": {"Al1": [5.47, 5.63, 4.34], "Al2": [7.01, 1.34, 4.86], "Al3": [6.74, 2.03, 1.72], "Al4": [10.19, 6.32, 4.29], "Al5": [3.84, 8.6, 9.27], "Al6": [10.75, 4.83, 9.37], "Al7": [0.8, 8.57, 9.4], "Al8": [9.38, 4.44, 1.67], "Al9": [1.65, 6.93, 5.14], "Al10": [2.84, 5.23, 2.66], "Al11": [7.05, 6.81, 0.55], "Al12": [7.99, 4.62, 7.83], "Al13": [0.64, 9.15, 3.95], "Al14": [5.4, 4.92, 1.94], "Al15": [9.89, 7.21, 7.39], "Al16": [7.62, 1.52, 7.86], "Al17": [5.3, 0.27, 7.46], "Al18": [8.82, 9.22, 3.79], "Al19": [3.38, 9.88, 4.87], "Al20": [5.1, 5.78, 8.97], "Al21": [0.51, 3.76, 3.93], "Al22": [2.85, 6.71, 0.05], "Al23": [0.71, 2.56, 0.64], "Al24": [5.67, 0.58, 10.02], "Al25": [2.01, 1.23, 3.03], "Al26": [10.78, 9.93, 0.9], "Al27": [3.81, 2.55, 0.87], "Al28": [4.61, 7.52, 6.63], "Al29": [10.83, 4.55, 6.49], "Al30": [7.0, 8.49, 8.48], "Al31": [8.34, 4.03, 4.35], "Al32": [1.98, 2.13, 6.27], "Al33": [9.34, 7.15, -0.18], "Al34": [4.79, 7.89, 2.25], "Al35": [5.08, 0.34, 2.57], "Al36": [6.36, 3.67, 9.68], "Al37": [7.57, 9.3, 1.2], "Al38": [2.52, 3.76, 8.76], "Al39": [2.58, 9.75, 1.14], "Al40": [0.64, 7.19, 1.79], "Al41": [4.37, 2.76, 3.86], "Al42": [7.81, 6.54, 2.83], "Al43": [3.14, 4.66, 5.68], "Al44": [10.6, 0.41, 8.47], "Al45": [9.1, 2.41, 10.29], "Al46": [0.74, 9.64, 6.51], "Al47": [8.67, 9.6, 6.28], "Al48": [2.26, 6.15, 7.94], "Al49": [7.73, 6.75, 5.73], "Al50": [2.4, 0.83, 9.16], "Al51": [5.85, 8.85, 4.79], "Al52": [9.99, 1.54, 5.62], "Al53": [9.47, 1.6, 2.7], "Al54": [5.18, 3.38, 6.76], "N55": [8.71, 6.1, 1.23], "N56": [3.77, 8.3, 0.71], "N57": [3.51, 0.99, 1.84], "N58": [4.13, 0.13, 9.01], "N59": [1.88, 8.89, 5.3], "N60": [8.19, 7.98, 7.05], "N61": [5.94, 7.04, 5.39], "N62": [6.19, 1.79, 6.59], "N63": [10.28, 0.98, 10.23], "N64": [6.8, 0.02, 8.61], "N65": [6.06, 4.54, 7.99], "N66": [1.33, 0.89, 7.56], "N67": [0.32, 3.02, 5.7], "N68": [9.24, 0.91, 7.22], "N69": [8.5, 4.9, 6.07], "N70": [7.76, 8.08, 10.09], "N71": [6.0, 5.39, 0.2], "N72": [1.4, 10.07, 10.19], "N73": [8.68, 7.36, 4.2], "N74": [1.93, 4.93, 4.28], "N75": [0.96, 4.72, 8.14], "N76": [0.52, 7.38, 3.55], "N77": [1.17, 9.91, 2.4], "N78": [2.24, 7.64, 8.94], "N79": [10.5, 3.85, 0.26], "N80": [7.4, 9.87, 4.85], "N81": [2.93, 1.44, 4.68], "N82": [0.0, 6.48, 6.11], "N83": [4.41, 6.22, 2.89], "N84": [2.27, 2.5, 10.09], "N85": [6.92, 4.95, 3.31], "N86": [10.84, 8.04, 0.34], "N87": [8.68, 2.14, 4.41], "N88": [3.38, 5.31, 9.24], "N89": [8.44, 2.71, 1.56], "N90": [4.63, 9.35, 6.15], "N91": [3.94, 3.73, 2.26], "N92": [9.92, 4.64, 3.47], "N93": [5.26, 7.59, 8.43], "N94": [9.4, 5.9, 8.72], "N95": [4.79, 4.11, 5.09], "N96": [5.9, 1.79, 3.42], "N97": [3.23, 3.27, 7.09], "N98": [8.01, 3.02, 8.94], "N99": [3.1, 6.41, 6.32], "N100": [10.26, 9.9, 5.0], "N101": [9.12, 10.03, 2.12], "N102": [0.51, 2.34, 2.6], "N103": [4.54, 9.26, 3.49], "N104": [6.39, 0.22, 1.23], "N105": [1.79, 5.93, 1.28], "N106": [6.67, 7.82, 2.07], "N107": [5.6, 2.51, 0.18], "N108": [10.71, 8.84, 7.85], "B109": [0.7, 2.4, 8.57]}}, "gap_in_hse06_ev": 3.72, "gap_in_r2scan_ev": 2.96, "levels": [{"charges": "+3/+2", "above_valence_edge_in_hse06_ev": 1.49, "below_conduction_edge_in_hse06_ev": 2.23, "above_valence_edge_in_r2scan_ev": 0.73}, {"charges": "+2/+1", "above_valence_edge_in_hse06_ev": 1.23, "below_conduction_edge_in_hse06_ev": 2.5, "above_valence_edge_in_r2scan_ev": 0.69}, {"charges": "+3/+1", "above_valence_edge_in_hse06_ev": 1.36, "below_conduction_edge_in_hse06_ev": 2.36, "above_valence_edge_in_r2scan_ev": 0.71}], "vertical_levels": [{"from_charge": "+2", "to_charge": "+3", "above_valence_edge_in_hse06_ev": -0.41, "below_conduction_edge_in_hse06_ev": 4.14, "notes_on_hse06": ["Here it lies within the valence band."]}, {"from_charge": "+2", "to_charge": "+1", "above_valence_edge_in_hse06_ev": 2.46, "below_conduction_edge_in_hse06_ev": 1.27}, {"from_charge": "+1", "to_charge": "+2", "above_valence_edge_in_hse06_ev": -0.3, "below_conduction_edge_in_hse06_ev": 4.03, "notes_on_hse06": ["Here it lies within the valence band."]}], "u_by_charge_in_hse06_ev": {"+2": -0.27}, "states_in_hse06": [{"charge": "+3", "unpaired_electrons": 0, "lowest_of_the_charges_tried_at_fermi_levels": "below 1.36 eV", "formation_energy_in_r2scan_ev": -0.57, "correction_included_in_hse06_ev": 1.87, "bonds_of_the_added_B": "N at 1.46, N at 1.48, N at 1.54 Å", "other_minima": [{"uncorrected_energy_over_this_in_hse06_ev": 0.09, "unpaired_electrons": 0}], "unpaired_electrons_tried_in_either_method": [0], "starts": {"HSE06": 2, "r²SCAN": 16}, "largest_force_ev_per_angstrom": 0.024, "relaxed_positions_of_atoms_that_moved_over_0.15_angstrom": {"Al6": [10.55, 4.55, 9.31], "Al29": [10.52, 4.61, 6.43], "Al32": [2.3, 2.08, 6.1], "Al44": [10.42, 0.37, 8.58], "Al46": [0.63, 9.78, 6.48], "Al48": [2.46, 6.4, 7.83], "Al52": [9.88, 1.43, 5.56], "N66": [1.17, 1.28, 7.56], "N67": [0.27, 2.9, 5.83], "N75": [0.5, 3.89, 8.05], "N88": [3.25, 5.34, 9.12], "N99": [3.18, 6.49, 6.21], "B109": [0.56, 2.66, 7.27]}}, {"charge": "+2", "unpaired_electrons": 1, "carriers": "on or beside the defect", "formation_energy_in_r2scan_ev": 0.16, "correction_included_in_hse06_ev": 0.79, "bonds_of_the_added_B": "N at 1.42, N at 1.43, Al at 2.11 Å", "atoms_with_most_spin": [{"atom": "B109", "spin": 0.34}, {"atom": "Al29", "spin": 0.21, "from_the_added_atom_angstrom": 2.1, "bonds": "N at 1.88, N at 1.91, N at 1.94, B at 2.11 Å"}, {"atom": "N75", "spin": 0.15, "from_the_added_atom_angstrom": 1.4, "bonds": "B at 1.43, Al at 1.94, Al at 2.00, Al at 2.09 Å"}, {"atom": "N67", "spin": 0.11, "from_the_added_atom_angstrom": 1.4, "bonds": "B at 1.42, Al at 1.94, Al at 1.96, Al at 2.06 Å"}], "unpaired_electrons_tried_in_either_method": [1], "starts": {"HSE06": 1, "r²SCAN": 28}, "largest_force_ev_per_angstrom": 0.019, "relaxed_positions_of_atoms_that_moved_over_0.15_angstrom": {"Al6": [11.18, 4.98, 9.7], "Al12": [7.4, 3.86, 7.34], "Al15": [9.95, 7.49, 7.46], "Al16": [7.68, 1.38, 7.94], "Al29": [9.89, 5.15, 7.04], "Al32": [2.13, 1.98, 6.26], "Al38": [2.67, 3.68, 8.76], "Al54": [5.02, 3.31, 6.69], "N62": [6.41, 1.99, 6.6], "N65": [5.8, 4.38, 8.0], "N67": [0.47, 2.94, 5.86], "N69": [8.25, 4.92, 6.1], "N75": [1.03, 4.46, 8.08], "N82": [-0.15, 6.59, 6.17], "N94": [9.95, 6.08, 8.74], "N105": [1.59, 5.89, 1.07], "N108": [10.76, 9.0, 7.91], "B109": [0.39, 3.78, 7.0]}}, {"charge": "+1", "unpaired_electrons": 0, "carriers": "on or beside the defect", "lowest_of_the_charges_tried_at_fermi_levels": "above 1.36 eV", "formation_energy_in_r2scan_ev": 0.85, "correction_included_in_hse06_ev": 0.27, "bonds_of_the_added_B": "N at 1.46, N at 1.49, Al at 2.00 Å", "other_minima": [{"uncorrected_energy_over_this_in_hse06_ev": 0.09, "unpaired_electrons": 0}], "unpaired_electrons_tried_in_either_method": [0, 2], "starts": {"HSE06": 2, "r²SCAN": 30}, "largest_force_ev_per_angstrom": 0.022, "relaxed_positions_of_atoms_that_moved_over_0.15_angstrom": {"Al6": [10.68, 4.61, 9.11], "Al12": [7.77, 4.54, 7.79], "Al15": [9.83, 7.45, 7.4], "Al29": [9.89, 5.11, 6.55], "Al32": [2.18, 1.98, 6.28], "Al38": [2.67, 3.66, 8.77], "Al49": [7.64, 6.87, 5.68], "N67": [0.55, 2.87, 5.82], "N69": [8.14, 5.02, 6.0], "N75": [1.09, 4.41, 8.0], "N82": [-0.17, 6.71, 6.08], "N94": [9.45, 5.87, 8.51], "B109": [0.28, 3.8, 6.91]}}]}